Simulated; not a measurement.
{"material": "amorphous SnO₂", "defect": "W in place of Sn", "method": "These results are calculated by density functional theory, in the hybrid HSE06 unless a key names another functional. The film is modelled by 6 periodic cells, with no surface, which were chosen from 8 for a low energy and a wide gap. First the learned potential PET-MAD-S 1.6 quenched them from the melt at about 60 K/ps, with springs to keep hot anions from pairing. r²SCAN then aged each by keeping whichever of over 100 local disturbances lowered it, and r²SCAN+rVV10 relaxed it to zero stress. Plain r²SCAN then relaxed its atoms once more. Each site is a random Sn atom of a cell. The film only relaxes about the defect, and isn't melted or annealed with it, so an impurity that was there during growth may be bonded otherwise. Our plane-wave PAW DFT code relaxed each charge at fixed volume and spin, first in r²SCAN (500 eV) from distorted starts and from the neighbouring charges' structures, and then in HSE06 (450 eV) from the best of those, at the k-point (¼, ¼, ¼), with Γ too for the band edges. Spin–orbit coupling and zero-point motion are left out. Charged cells have Kumagai and Oba's correction, and vertical levels that of Gake et al., both in our own code, with the film's dielectric constants from perturbation theory in r²SCAN, at Γ in one to three of its cells. A carrier that is trapped away from the defect gets a point charge of its own, even in a neutral cell. Where such a neutral has one pair and no spin, the defect's point charge is shifted by the dipole of the ions' moves. With a distant carrier the correction is rough, and can be off by more than the error stated below.", "known_error": "In our tests, mostly on vacancies, H and main-group guests in oxides and nitrides, a site's thermodynamic level in HSE06 moved by 0.05 eV in VASP at the same structures (root mean square), by 0.2 in a cell four times as large, and by 0.2 with 60% more starts, which moved a mean of six sites by 0.1. Most hardly moved, and a few by 1 eV or more. Those starts moved HSE06's vertical levels by 0.4 eV, and formation energies in both HSE06 and r²SCAN by 0.2, apart from two sites in Si₃N₄. Where we compared them, HSE06's gaps of such cells lay from about 1.5 eV under measured ones (SiO₂ and AlN) to about 1 over (Nb₂O₅), so whether a level near an edge is in a real film's gap isn't settled.", "check_against_measurements": "In HSE06, eleven vertical levels in amorphous oxides were 0.9 eV from measured absorption, photoemission and detrapping energies (root mean square), which misses our bar of 0.6, though an absorption also has the attraction that these leave out. The error in a change was 1.2 eV, against 2.1 for predicting none. HSE06's thermodynamic levels in two silicate glasses failed against redox potentials in melts: under 80% of pairs were in order, and changes were worse than predicting none. A melt compensates each charge and these cells don't, and the errors follow the defect's charge, by about 1 eV for each unit.", "definitions": "A level is the Fermi level at which two relaxed charges are equal in energy, whatever barrier lies between them. A vertical level keeps the atoms of its first charge, and has no attraction between electron and hole. Each method's edges are its own highest filled and lowest empty levels of the same cell with nothing added. They can be tail states, and they and the film's own traps can lie on the miscoordinated atoms that a fast quench leaves. U is the level at which a charge gains an electron less that at which it loses one. It is given only at sites where every carrier is on or beside the defect, and the spin on the W changes in both steps with no bond between anions made or broken, so its mean needn't be the difference of the mean levels. A carrier counts as spread if under about half of it lies in a sphere of 15 atoms' volume. So small a cell can't hold a shallow, hydrogen-like state. A state with no unpaired electron is spin-restricted. Each method has its own state of each charge, which is the lowest that it found before any correction, except that one with a spread carrier has to be 0.7 eV lower to count, and one with a carrier trapped elsewhere 0.5 eV. Charges that weren't tried can be lower, as the film itself can trap further carriers. A bond is any contact within 0.45 Å of the covalent radii's sum that no third atom bridges at over 80°. But two cations, or two anions, that have two N or O neighbours in common count as bonded only if they share a filled orbital near the gap. Formation energies have the Fermi level at the method's own valence edge, and exchange atoms with bcc W and grey Sn. They leave out what the glass itself gained, where undoing the defect shows a gain. If the W held all the change, its formal valence would be the charge plus 4.", "charges_tried": ["+2", "+1", "0", "−1"], "sites": 6, "levels": [{"charges": "+2/+1", "above_valence_edge_in_hse06_ev": {"mean": 2.76, "standard_deviation": 0.32, "sites": 4}, "below_conduction_edge_in_hse06_ev": {"mean": -0.5, "standard_deviation": 0.24, "sites": 4}, "above_valence_edge_by_site_in_hse06_ev": [null, 2.55, null, 2.52, 2.76, 3.22], "above_valence_edge_in_r2scan_ev": {"mean": 1.77, "standard_deviation": 0.02, "sites": 2}, "notes_on_hse06": ["At 4 of the 6 sites it lies above the conduction edge, so charge +1 is at best metastable.", "At 2 of the 6 sites there is no value, as a carrier is spread over the cell at charge +1."]}, {"charges": "+1/0", "above_valence_edge_in_hse06_ev": null, "below_conduction_edge_in_hse06_ev": null, "above_valence_edge_by_site_in_hse06_ev": [null, null, null, null, null, null], "notes_on_hse06": ["At 4 of the 6 sites there is no value, as a carrier is spread over the cell at charge 0.", "At 1 of the 6 sites there is no value, as a carrier is spread over the cell at charge +1 and 0.", "At 1 of the 6 sites there is no value, as a carrier is spread over the cell at charge +1."]}, {"charges": "0/−1", "above_valence_edge_in_hse06_ev": {"mean": 3.47, "sites": 1}, "below_conduction_edge_in_hse06_ev": {"mean": -1.09, "sites": 1}, "above_valence_edge_by_site_in_hse06_ev": [null, null, 3.47, null, null, null], "notes_on_hse06": ["At 5 of the 6 sites there is no value, as a carrier is spread over the cell at charge 0 and −1.", "At 1 of the 6 sites it lies above the conduction edge, so charge −1 is at best metastable.", "At 1 of the 6 sites a carrier lies mainly on the film's atoms beyond the defect's first neighbours at charge 0 and −1, in a trap that the film has anyway or that the defect made."]}, {"charges": "+2/0", "above_valence_edge_in_hse06_ev": {"mean": 2.75, "sites": 1}, "below_conduction_edge_in_hse06_ev": {"mean": -0.38, "sites": 1}, "above_valence_edge_by_site_in_hse06_ev": [null, null, 2.75, null, null, null], "above_valence_edge_in_r2scan_ev": {"mean": 1.94, "sites": 1}, "notes_on_hse06": ["At 5 of the 6 sites there is no value, as a carrier is spread over the cell at charge 0.", "At 1 of the 6 sites it lies above the conduction edge, so charge 0 is at best metastable.", "At 1 of the 6 sites a carrier lies mainly on the film's atoms beyond the defect's first neighbours at charge 0, in a trap that the film has anyway or that the defect made."]}], "vertical_levels": [{"from_charge": "+1", "to_charge": "+2", "above_valence_edge_in_hse06_ev": {"mean": 1.3, "standard_deviation": 0.38, "sites": 4}, "below_conduction_edge_in_hse06_ev": {"mean": 0.96, "standard_deviation": 0.39, "sites": 4}, "above_valence_edge_by_site_in_hse06_ev": [null, 1.26, null, 1.14, 1.83, 0.96], "notes_on_hse06": ["At 2 of the 6 sites there is no value, as a carrier lay away from the defect, the orbital nearest the gap wasn't the defect's, the changed state wasn't found on it, or a calculation failed. Any mean leaves such sites out."]}], "states_in_hse06": [{"charge": "+2", "sites_where_it_is_the_lowest_of_the_charges_tried_somewhere_in_the_gap": 6, "sites_by_unpaired_electrons": {"0": 6}, "bonds_of_the_added_W": {"O": {"mean_number": 6.2, "mean_length_angstrom": 1.94}}, "formation_energy_in_r2scan_ev": {"mean": -4.81, "standard_deviation": 0.59, "sites": 6}}, {"charge": "+1", "sites_by_where_its_carriers_lie": {"on or beside the defect": 4, "some spread over the cell": 2}, "sites_where_it_is_the_lowest_of_the_charges_tried_somewhere_in_the_gap": 0, "sites_by_unpaired_electrons": {"1": 4}, "sites_by_element_with_most_spin": {"W": 4}, "spin_on_the_added_W_where_the_state_has_unpaired_electrons": {"mean": 0.73, "standard_deviation": 0.03, "sites": 4}, "bonds_of_the_added_W": {"O": {"mean_number": 6.2, "mean_length_angstrom": 2.01}}, "formation_energy_in_r2scan_ev": {"mean": -2.31, "standard_deviation": 0.02, "sites": 2}}, {"charge": "0", "sites_by_where_its_carriers_lie": {"some spread over the cell": 5, "some trapped elsewhere in the film": 1}, "sites_where_it_is_the_lowest_of_the_charges_tried_somewhere_in_the_gap": 0, "sites_by_unpaired_electrons": {"0": 1}, "bonds_of_the_added_W": {"O": {"mean_number": 6.0, "mean_length_angstrom": 1.96}}, "formation_energy_in_r2scan_ev": {"mean": -1.24, "sites": 1}}, {"charge": "−1", "sites_by_where_its_carriers_lie": {"some spread over the cell": 5, "some trapped elsewhere in the film": 1}, "sites_where_it_is_the_lowest_of_the_charges_tried_somewhere_in_the_gap": 0, "sites_by_unpaired_electrons": {"1": 1}, "sites_by_element_with_most_spin": {"W": 1}, "spin_on_the_added_W_where_the_state_has_unpaired_electrons": {"mean": 0.61, "sites": 1}, "bonds_of_the_added_W": {"O": {"mean_number": 6.0, "mean_length_angstrom": 2.01}}}], "film": {"cells": 6, "atoms_in_a_cell": {"O": 70, "Sn": 35}, "atoms_of_all_its_cells_by_number_of_bonds_in_r2scan": {"O": {"2": 32, "3": 369, "4": 19}, "Sn": {"5": 31, "6": 161, "7": 18}}, "density_in_r2scan_rvv10_g_per_cm3": 6.65, "static_dielectric_constant_in_r2scan": 14.85, "electronic_dielectric_constant_in_r2scan": 4.44, "gap_in_hse06_ev": 2.31, "gap_in_r2scan_ev": 1.22, "cells_found_to_trap_one_hole_stably_with_nothing_added_in_hse06": "6 of 6", "level_of_that_hole_above_valence_edge_in_hse06_ev": {"mean": 0.95, "standard_deviation": 0.16, "sites": 6}, "cells_found_to_trap_one_electron_stably_with_nothing_added_in_hse06": "0 of 6"}, "run_times": ["a batch of r²SCAN relaxations in our DFT code, 89 runs (105 atoms): 14 to 814 s each on 16 vCPUs (AMD EPYC, Intel Xeon).", "a batch of r²SCAN single points in our DFT code, 6 runs (105 atoms): 9 to 14 s each on 16 vCPUs (AMD EPYC).", "a batch of HSE06 relaxations in our DFT code, 39 runs (105 atoms): 75 to 2,053 s each on 16 vCPUs (AMD EPYC).", "a batch of HSE06 single points in our DFT code, 10 runs (105 atoms): 34 to 151 s each on 16 vCPUs (AMD EPYC)."]}